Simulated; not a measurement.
{"formula": "Ta4Pt2C", "space_group": "Fd-3m", "property": "relaxed structure and formation energy", "method": {"name": "r²SCAN", "program": "dft", "known_error": "On alloys and other crystals with few anions or none in our tests, it missed measured formation enthalpies by 0.05 eV per atom and volumes by 1.5% on average. Its competing phases and elements may have used any of our builds. Put on one zero, their energies agreed within 0.13 meV per atom in nine of ten, but about one magnetic run in fifty ended in another state."}, "notes": ["A learned potential took the relaxation's first steps, and DFT finished it. No distortion of lower symmetry was looked for, except any that an order of spins or orbitals brings, so the crystal may be unstable against one.", "The values with spin–orbit coupling rest on a further run, with no atom moved. All the others leave it out.", "The hull is built from a list of measured and predicted phases of these elements, in the same method. Most of those were relaxed by a learned potential and then loosely by DFT, which in a few left the potential's cell as it was.", "In our tests the cohesive energies of 22 transition metals missed by 0.4 eV per atom on average, and a compound carries its elements' errors in proportion.", "The states at the Fermi level are averaged over about 0.1 eV.", "A label such as Ta1 counts that element's sites, in the structure's order.", "The formation energy is relative to bcc Ta, fcc Pt and graphite.", "Our list of phases has no other structure of this formula, so none was compared."], "structure": {"origin_choice": 2, "cell": {"a": 12.004}, "sites": [["Ta", "16c", 0, 0, 0], ["Ta", "48f", 0.4466, 0.125, 0.125], ["Pt", "32e", 0.2101, 0.2101, 0.2101], ["C", "16d", 0.5, 0.5, 0.5]], "relaxed_in": "r²SCAN", "before_relaxation": {"source": "a guess, made by putting other elements into another crystal's structure, and relaxing or resizing it with learned potentials", "space_group": "Fd-3m", "origin_choice": 2, "cell": {"a": 11.996}, "sites": [["Ta", "16c", 0, 0, 0], ["Ta", "48f", 0.447, 0.125, 0.125], ["Pt", "32e", 0.2105, 0.2105, 0.2105], ["C", "16d", 0.5, 0.5, 0.5]]}}, "values": {"formation_energy_eV_per_atom": -0.664, "energy_above_hull_meV_per_atom": 30, "cohesive_energy_eV_per_atom": 7.92, "band_gap_eV": 0.0, "states_at_fermi_level_per_eV_per_atom": 0.65, "unenhanced_sommerfeld_coefficient_mJ_per_K2_per_mol_of_atoms": 1.53, "density_g_per_cm3": 17.29, "volume_Å3_per_atom": 15.44, "magnetic_order": "none", "formation_energy_with_spin_orbit_eV_per_atom": -0.671, "band_gap_with_spin_orbit_eV": 0.0, "states_at_fermi_level_with_spin_orbit_per_eV_per_atom": 0.62, "dimensions_of_bonding": 3, "is_polar": false, "nearest_neighbours_Å": {"Ta–C": 2.22, "Ta–Pt": 2.61}, "neighbours": {"Ta1": "6 Pt at 2.61 Å and 6 Ta at 3.17 Å [icosahedron]", "Ta2": "2 C at 2.22 Å (146° apart), 4 Pt (2 at 2.80 and 2 at 3.19 Å) and 10 Ta (4 at 3.03, 2 at 3.17 and 4 at 3.24 Å)", "Pt": "9 Ta (3 at 2.61, 3 at 2.80 and 3 at 3.19 Å) and 3 Pt at 2.89 Å", "C": "6 Ta at 2.22 Å [CTa₆ octahedron, angles 86 to 94°]"}, "lowest_mixture_of_other_formulas": [{"formula": "TaPt", "space_group": "P4/mmm", "share_of_atoms": 0.571, "formation_energy_eV_per_atom": -0.69, "structure_is_by_analogy": true}, {"formula": "Ta2C", "space_group": "P-3m1", "share_of_atoms": 0.429, "formation_energy_eV_per_atom": -0.698, "structure_is_from": "the Materials Project"}], "energy_above_that_mixture_meV_per_atom": 30}, "notes_on_the_results": {"notes": ["The relaxed crystal is itself among the listed phases, one built by analogy with a form of Ta₄Ni₂C.", "No lower state came from starting with parallel or opposed spins."]}, "run_times": {"relaxation_and_ground_state": ["The learned potential PET-MAD, first guess at the structure, which DFT may not use (28 atoms): 6 s on 4 vCPUs (AMD EPYC).", "r²SCAN single point, 3 runs (28 atoms): from 15 s (3×3×3 k-mesh, spin-polarised) to 16 s (108 k-points, light settings) on 4 vCPUs, summing to 47 s.", "r²SCAN single point, 11 runs: from 8 s (28 atoms, 5×5×5 k-mesh, spin-polarised, light settings) to 75 s (56 atoms, 54 k-points, spin-polarised, light settings) on 16 vCPUs (Intel Xeon), summing to 5.2 min.", "r²SCAN relaxation (28 atoms, 5×5×5 k-mesh, 4 steps): 17 s on 16 vCPUs (Intel Xeon).", "r²SCAN single point with band energies (28 atoms, 5×5×5 k-mesh, bands at 29 k-points): 15 s on 16 vCPUs (Intel Xeon).", "r²SCAN single point with density of states (28 atoms, 4×4×4 k-mesh, 8×8×8 k-mesh for the density of states): 23 s on 16 vCPUs (Intel Xeon).", "r²SCAN+SOC single point with density of states (28 atoms, 4×4×4 k-mesh, 8×8×8 k-mesh for the density of states): 66 s on 16 vCPUs (Intel Xeon).", "Together these used 2.0 vCPU-hours."]}}